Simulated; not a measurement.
{"title": "BH₂* → BH* + H*, at the two atoms of one dimer (Si–BH₂ and Si–H) on Si(001)-2×1, with one C atom in the nearest like top site that isn't bonded to the site", "sort": "decomposition of an adsorbed fragment", "process": "epitaxy on Si from the vapour, or its doping, pretreatment or contamination", "equation": "BH₂* → BH* + H*", "surface": "Si(001)-2×1, with one C atom in the nearest like top site that isn't bonded to the site: rows of dimers, eight to a cell. It is clean but for the reacting site. The site is the two atoms of one dimer (Si and Si), of which the first bears BH₂ and the second H. In the equation, * marks a group on the surface.", "series": [{"series": "decomposition of an adsorbed fragment, as a guest atom changes (reaction: BH₂* → BH* + H*; crystal: Si; face: (001)-2×1; cover of the other sites: none; other atom's group: H; at the two atoms of one dimer (Si–BH₂ and Si–H))", "what_changes": "a guest atom", "here": "with one C atom in the nearest like top site that isn't bonded to the site"}, {"series": "decomposition of an adsorbed fragment, as the reaction changes (crystal: Si; face: (001)-2×1; cover of the other sites: none; site: the two atoms of one dimer; other atom's group: H; a guest atom: with one C atom in the nearest like top site that isn't bonded to the site)", "what_changes": "the reaction", "here": "BH₂* → BH* + H*, at the two atoms of one dimer (Si–BH₂ and Si–H)"}], "method": {"slab": "The slab has 7 atomic layers, and was built at the bulk's r²SCAN+rVV10 lattice constants. Its lowest two layers are held, as is the underside's ending of H. The top's reconstruction and cover were chosen, and weren't tested against others. For this record DFT relaxed all but the 64 held atoms of the slab's 148 (BSi₁₁₁CH₃₅), in a periodic cell of 15.37 by 15.37 Å at 90° (2.36 nm²) that is 25 Å high.", "dft": "Plane-wave PAW DFT in our DFT code, with a cutoff of 510 eV (around which the plane waves fade out), the single k-point (0.25, 0.25), Gaussian smearing of 0.02 eV and a dipole correction. Structures were converged on r²SCAN+rVV10's own forces, to 0.03 eV/Å unless a doubt says otherwise, by our optimiser, in which a learned potential only chooses the next point. Each energy is then a single point with a search for lower electronic states, magnetic ones included. The values in HSE06-D3(BJ), rev-vdW-DF2 and RPBE are such single points on r²SCAN+rVV10's structures, and not those methods' own minima or saddles. RPBE has no dispersion term, so can put a state that dispersion binds, as it does a large adsorbed molecule, far too high.", "search": "Paths were searched with the potential PET-MAD (PET-MAD-S 1.6, learned from r²SCAN without spin), with D3(BJ) added. From 13 choices of reacting atoms it relaxed 98 poses with the bonds half made, tried to climb from 16 of them to saddles, and drove the bonds from 10 other starts, and found 11 paths, repeats included. The choices were of these sorts: the group's H moves to a surface C atom that is two bonds from its site, and its B atom bonds to a surface Si atom that is bonded to its site; the group's H moves to a surface C atom that is two bonds from its site, and its B atom bonds to a surface Si atom that is two bonds from its site; the group's H moves to a surface C atom that is two bonds from its site, and its B atom bonds to a surface Si atom that is three or more bonds from its site; the group's H moves to a surface Si atom that is two bonds from its site, and its B atom bonds to a surface Si atom that is bonded to its site; the group's H moves to a surface Si atom that is two bonds from its site, and its B atom bonds to a surface C atom that is two bonds from its site; the group's H moves to a surface Si atom that is two bonds from its site, and its B atom bonds to a surface Si atom that is three or more bonds from its site; the group's H moves to a surface Si atom that is three or more bonds from its site, and its B atom bonds to a surface Si atom that is bonded to its site; the group's H moves to a surface Si atom that is three or more bonds from its site, and its B atom bonds to a surface C atom that is two bonds from its site; and 2 more. 3 of the lowest paths were then tried in DFT. The record gives one that runs downhill from the gas if there is one, and otherwise the lowest, preferring those without side reactions. Each saddle has a negative curvature in DFT, and was followed down on both sides. A lower path, or another reaction altogether, may exist.", "zero_point_terms": "They are harmonic, from the vibrations of 13 atoms at and around the reacting bonds, with all the others held. Each is for r²SCAN+rVV10's own states, and needn't suit a method whose value is between others.", "warnings": "The optimiser's points go through the program's interface for dynamics, which can warn of a trajectory's energy whenever the search jumps to an unrelated structure. A real change of electronic state at a given structure shows against its single point, and is then listed as a doubt."}, "known_errors": ["This sort of step missed our check against measurements. Against a barrier that we estimated from the measured lifetime of SiH₃ on Si(001) and an assumed prefactor, with zero-point terms added and the lowest of our mechanisms, r²SCAN+rVV10 was 0.34 eV too low (36% of its size). On the same structures the error was 0.34 eV (37%) in HSE06-D3(BJ), 0.53 eV (56%) in rev-vdW-DF2, 0.40 eV (43%) in RPBE.", "In 94 random steps of this kind, a second search with two to four times the tries found a path more than 0.1 eV lower, or one with no barrier, in 6, where barriers averaged 1.0 eV. Six slower ones hadn't ended, and neither search can find a mechanism that wasn't among its routes.", "On our structures, mostly of non-metals, VASP's single points repeated 133 of r²SCAN+rVV10's barriers to 0.008 eV on average (1% of their mean size), and 159 reaction energies to 0.012 eV (1%). A finer k-mesh moved such values by under 0.01 eV on average (under 1%), and by 0.17 eV at most.", "Energies are electronic ones, extrapolated to no smearing, with no zero-point, thermal or entropy terms and no spin–orbit coupling. They hold for this slab and coverage, and the slab's size wasn't varied for this case."], "doubts": ["Some of these results are doubtful; see the notes after them."], "reacting_bonds": {"site_and_mechanism": "the group's H moves to a surface Si atom that is three or more bonds from its site, and its B atom bonds to a surface Si atom that is bonded to its site", "bonds_to_form": ["H147–Si8", "B146–Si12"], "bonds_to_break": ["B146–H147"], "bonds_free_to_break_or_stay": ["Si11–Si12"]}, "outcome": "One saddle was found on the path.", "values": [{"quantity": "barrier"}, {"quantity": "reverse barrier"}, {"quantity": "reaction energy", "definition": "The energy of the path's end less that of the surface before the step. It's negative where the step releases energy. The product is the minimum in which this path ends, and may not be the lowest.", "eV": {"r²SCAN+rVV10": 0.41, "HSE06-D3(BJ)": 0.5, "rev-vdW-DF2": 0.45, "RPBE": 0.5}, "agreement": "The slab's 3 methods with dispersion agree on the sign, and span 0.09 eV, or 22% of r²SCAN+rVV10's value. RPBE, without dispersion, has the same sign as r²SCAN+rVV10.", "zero_point_term_to_add_eV": {"r²SCAN+rVV10": -0.03}}, {"quantity": "reaction energy to the lowest product found", "definition": "The same equation's energy, to the lowest product of a separate search over sites and conformers, which was built by rule and relaxed by DFT. No path to that product was calculated. This case's series take this value. Its route or site, before it relaxed: the group's B atom bridges to a Si atom of the next dimer along the row, and what it loses takes that dimer's other atom. In it Si15 is bonded to B146, Si16, Si27 and Si31; Si16 is bonded to H147, Si28, Si32 and Si15; B146 is bonded to H148, Si15, Si11 and Si27; H147 is bonded to Si16.", "eV": {"r²SCAN+rVV10": -0.85, "HSE06-D3(BJ)": -0.67, "rev-vdW-DF2": -0.66, "RPBE": -0.65}, "agreement": "The slab's 3 methods with dispersion agree on the sign, and span 0.19 eV, or 22% of r²SCAN+rVV10's value. RPBE, without dispersion, has the same sign as r²SCAN+rVV10."}], "notes": ["The path was built on another form of the surface, to which the potential relaxed it. In DFT that lies 0.09 eV below the prepared one, whose place it takes as the reference.", "HSE06-D3(BJ)'s values are less sure, since the program warned of the surface before the step, the saddle and the path's end (dispersion reference change)."], "states": {"about": "All of these are r²SCAN+rVV10's, unless a key names another method. An atom's number is its place in the cell, and a bonded neighbour is any atom within about 1.3 times the sum of the covalent radii, which at a saddle can be a mere contact. Energies count from the surface before the step, with any arriving gas far away. An imaginary wavenumber is from DFT's curvature along a direction that the optimiser's model gave, so its size is a lower limit. Stiff vibrations are the harmonic ones above 1300 cm⁻¹, of the atoms around the reacting bonds alone. Bader's charges are left out where their basins were doubtful, and on a slab with covalent bonds between like atoms, where their signs can mislead. Löwdin's are on another scale, and are too positive by the electrons that their orbitals miss, as their mean shows. A slab's gap and edges are those of the whole thin slab at its k-points, surface states and underside included, so they aren't the material's own. Those points omit Γ, so they can overstate even the slab's gap, and serve only to compare states. The dipole is the whole cell's, and is positive where its positive end is on top.", "in_order": [{"state": "the surface before the step", "is": "a minimum", "energy_eV": 0.0, "lengths_Å": {"H147–Si8": 3.81, "B146–Si12": 2.05, "B146–H147": 1.21, "Si11–Si12": 3.03}, "stiff_vibrations_per_cm": [2113, 2465, 2544], "bonded_neighbours_Å": {"Si8": "C7 1.80, Si24 2.35, Si20 2.36", "Si11": "B146 1.93, Si23 2.37, Si27 2.38", "Si12": "H145 1.50, B146 2.05, Si24 2.35, Si28 2.36", "B146": "H148 1.21, H147 1.21, Si11 1.93, Si12 2.05", "H147": "B146 1.21"}, "loewdin_charges_e": {"Si8": 0.49, "Si11": 0.43, "Si12": 0.39, "B146": -0.72, "H147": 0.09, "mean of all atoms": 0.04}, "gap_eV": {"r²SCAN+rVV10": 0.63, "HSE06-D3(BJ)": 1.01}, "band_edges_from_the_vacuum_eV": {"r²SCAN+rVV10": {"highest_filled": -5.4, "lowest_empty": -4.77}, "HSE06-D3(BJ)": {"highest_filled": -5.56, "lowest_empty": -4.56}}, "dipole_e_Å": -0.39}, {"state": "the path's start", "is": "a minimum", "energy_eV": 0.0, "lengths_Å": {"H147–Si8": 3.81, "B146–Si12": 2.05, "B146–H147": 1.21, "Si11–Si12": 3.02}}, {"state": "the saddle", "is": "a saddle", "energy_eV": 1.16, "lengths_Å": {"H147–Si8": 1.65, "B146–Si12": 2.0, "B146–H147": 1.91, "Si11–Si12": 3.26}, "angles_deg": {"B146–H147–Si8": 136, "H147–B146–Si12": 93, "Si11–Si12–B146": 35}, "imaginary_wavenumber_per_cm": 689, "stiff_vibrations_per_cm": [1361, 2128, 2606], "bonded_neighbours_Å": {"Si8": "H147 1.65, C7 1.85, Si24 2.40, Si20 2.48", "Si11": "B146 1.98, Si23 2.33, Si27 2.41", "Si12": "H145 1.50, B146 2.00, Si24 2.33, Si28 2.38", "B146": "H148 1.19, Si11 1.98, Si12 2.00", "H147": "Si8 1.65"}, "loewdin_charges_e": {"Si8": 0.5, "Si11": 0.35, "Si12": 0.33, "B146": -0.44, "H147": -0.05, "mean of all atoms": 0.04}, "gap_eV": {"r²SCAN+rVV10": 0.54, "HSE06-D3(BJ)": 0.9}, "dipole_e_Å": -0.22}, {"state": "the path's end", "is": "a minimum", "energy_eV": 0.41, "lengths_Å": {"H147–Si8": 1.49, "B146–Si12": 1.98, "B146–H147": 4.15, "Si11–Si12": 3.32}, "stiff_vibrations_per_cm": [2137, 2151, 2610], "bonded_neighbours_Å": {"Si8": "H147 1.49, C7 1.90, Si20 2.40, Si24 2.40", "Si11": "B146 1.95, Si27 2.37, Si23 2.39", "Si12": "H145 1.50, B146 1.98, Si24 2.35, Si28 2.38", "B146": "H148 1.19, Si11 1.95, Si12 1.98", "H147": "Si8 1.49"}, "loewdin_charges_e": {"Si8": 0.48, "Si11": 0.29, "Si12": 0.33, "B146": -0.36, "H147": -0.06, "mean of all atoms": 0.04}, "gap_eV": {"r²SCAN+rVV10": 0.54, "HSE06-D3(BJ)": 0.9}, "dipole_e_Å": -0.22}]}, "structures": {"about": "Positions in Å of the reacting groups and the atoms that hold them, with the vacuum along +z. The slab is periodic in its plane, so two bonded atoms may be printed a cell apart. The minima and saddles are r²SCAN+rVV10's.", "the path's start": "C7 8.54 3.87 14.32; Si8 10.34 3.85 14.44; Si11 8.20 7.55 14.96; Si12 11.21 7.69 15.21; Si20 11.35 1.81 13.81; Si23 7.83 5.53 13.77; Si24 11.41 5.84 13.77; Si27 7.76 9.60 13.83; Si28 11.47 9.55 13.79; H145 12.43 7.66 16.08; B146 9.51 7.64 16.37; H147 9.68 6.61 16.98; H148 9.55 8.69 16.96", "the path's end": "C7 8.49 3.86 14.36; Si8 10.34 3.84 14.81; Si11 8.08 7.54 14.83; Si12 11.39 7.64 15.15; Si20 11.34 1.90 13.82; Si23 7.80 5.42 13.75; Si24 11.42 5.72 13.79; Si27 7.76 9.64 13.78; Si28 11.48 9.56 13.76; H145 12.58 7.69 16.05; B146 9.61 7.92 15.98; H147 10.55 3.89 16.29; H148 9.50 8.43 17.05"}, "notes_on_the_results": {"doubts": ["As relaxed, the surface differs from the surface as it was built and described: it has gained 1 Si–B bond.", "The program warned of the lowest product in HSE06-D3(BJ) (dispersion reference change)."]}, "run_times": ["relaxations with the learned potential PET-MAD and D3(BJ) (148 atoms): 124 s on 8 vCPUs (AMD EPYC).", "r²SCAN+rVV10 relaxation in our DFT code, with the learned potential PET-MAD choosing the steps, 13 runs (148 to 150 atoms): 50 to 1,329 s each on 16 vCPUs (AMD EPYC, Intel Xeon).", "r²SCAN+rVV10 single point in our DFT code, with a search for lower electronic states, 14 runs (148 atoms): 141 to 430 s each on 16 vCPUs (AMD EPYC, Intel Xeon).", "search for the step's paths with the learned potential PET-MAD and D3(BJ) (148 atoms): 2,770 s on 16 vCPUs (AMD EPYC).", "r²SCAN+rVV10 search for saddles and their ends in our DFT code, with the learned potential PET-MAD choosing the steps (148 atoms): 914 s on 16 vCPUs (AMD EPYC).", "rev-vdW-DF2 single point in our DFT code, with a search for lower electronic states, 2 runs (148 atoms): 69 to 165 s each on 16 vCPUs (AMD EPYC, Intel Xeon).", "RPBE single point in our DFT code, with a search for lower electronic states, 2 runs (148 atoms): 47 to 91 s each on 16 vCPUs (AMD EPYC).", "HSE06-D3(BJ) single point in our DFT code, with a search for lower electronic states (148 atoms): 25 s on one H200.", "rev-vdW-DF2 single points on 2 structures in our DFT code, with a search for lower electronic states (148 atoms): 132 s on 16 vCPUs (AMD EPYC).", "RPBE single points on 2 structures in our DFT code, with a search for lower electronic states (148 atoms): 229 s on 16 vCPUs (AMD EPYC).", "HSE06-D3(BJ) single points on 2 structures in our DFT code, with a search for lower electronic states (148 atoms): 47 s on one H200.", "r²SCAN+rVV10 force constants by finite differences in our DFT code, 3 runs (148 atoms): 767 to 1,514 s each on 16 vCPUs (AMD EPYC, Intel Xeon).", "search for the lowest product with the learned potential PET-MAD and D3(BJ) (148 atoms): 513 s on 16 vCPUs (AMD EPYC).", "HSE06-D3(BJ) single point in our DFT code, with a search for lower electronic states (148 atoms): 650 s on 16 vCPUs (AMD EPYC)."]}